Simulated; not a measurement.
{"formula": "Hf4Ga3", "space_group": "P6/mmm", "property": "Bader charges", "method": {"name": "r²SCAN, with Bader's analysis of the density", "program": "our DFT code", "known_error": "In our tests on over 100 crystals, our DFT code's and VASP's mean charges of an element differed by 0.01 e in the median, and by about 0.3 e at most, in perchlorates, where our DFT code's match a calculation with all the electrons."}, "notes": ["Sites are numbered by element in the order of the structure's list, and are given only where an element's atoms differ by 0.05 e or more.", "A Bader charge is not an oxidation state: in a salt it's usually smaller, and in an alloy it also counts how the atoms share the space.", "Our own script averages the atoms' charges, and gives any maximum of the density on a bond between two like atoms of a non-metal or metalloid to those atoms.", "Electrons between the atoms, as in an electride, count as an atom's unless the density has a maximum there.", "The values leave out spin–orbit coupling."], "values": {"mean_charges_e": {"Hf": 0.68, "Ga": -0.91}, "charges_of_unlike_sites_e": {"Hf1": 0.82, "Hf2": 0.54}, "mean_basin_volumes_Å3": {"Hf": 18.0, "Ga": 19.0}}, "structure": {"cell": {"a": 5.296, "c": 5.317}, "sites": [["Hf", "2c", "1/3", "2/3", 0], ["Hf", "2e", 0, 0, 0.2418], ["Ga", "3g", 0.5, 0, 0.5]], "relaxed_in": "r²SCAN", "starting_structure": "a calculated one from the Alexandria database"}, "ground_state": {"method": "r²SCAN", "program": "our DFT code", "energy_above_hull_meV_per_atom": 57, "magnetic_order": "none"}, "run_times": {"this_property": ["Our DFT code, r²SCAN single point with Bader charges (7 atoms, 10×10×10 k-mesh): 27 s on 4 vCPUs (AMD EPYC)."]}}